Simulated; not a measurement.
{"formula": "CuSeO4", "space_group": "C222_1", "property": "electric field gradients and quadrupole couplings", "method": {"name": "r²SCAN+U (U = 3 eV on Cu)", "program": "dft", "known_error": "In our tests on 74 crystals, none a known magnet or with a U, 83 quadrupole couplings lay typically 10% from the measured ones, but small ones can be far off, and in four salts with nearly degenerate d orbitals Fe's Mössbauer splittings were mostly 1.6 to 3 times too large."}, "notes": ["The gradients are for atoms at rest. Vzz is the tensor's principal value of largest size. A coupling is the size of eQVzz/h, for the isotope's tabulated quadrupole moment Q (Stone, IAEA, INDC(NDS)-0833, 2021). A site's number counts its element's sites in the structure's order.", "The gradients are those of the magnetic state, whose order, uneven filling of the orbitals or slight distortion can give a site a gradient or an asymmetry that the structure's symmetry forbids. Where it makes a site's atoms differ, the largest is given. An NQR line leaves out the hyperfine field of that order, which would split it.", "The remaining notes are on the crystal's structure and ground state.", "In our tests on ten oxides and oxychlorides of divalent Cu, the gap in r²SCAN with a U missed measured ones by 0.4 eV on average, and was from 1.0 too narrow to 0.4 too wide.", "r²SCAN+U can choose the wrong magnetic order, or give one to a crystal that really has none."], "caution": "The crystal's structure or ground state is in some doubt; see the notes after the results.", "values": {"sites": {"Cu": {"Vzz_1e21_V_per_m2": -19.7, "asymmetry": 0.1, "Vzz_axis": "at 71° to its shortest bond (to O)", "isotope": "63Cu", "quadrupole_coupling_size_MHz": 105, "highest_NQR_line_MHz": 52.4}, "Se": {"Vzz_1e21_V_per_m2": -1.25, "asymmetry": 0.04}, "O1": {"Vzz_1e21_V_per_m2": 17.5, "asymmetry": 0.38, "isotope": "17O", "quadrupole_coupling_size_MHz": 10.8, "highest_NQR_line_MHz": 3.17}, "O2": {"Vzz_1e21_V_per_m2": 17.4, "asymmetry": 0.22, "isotope": "17O", "quadrupole_coupling_size_MHz": 10.8, "highest_NQR_line_MHz": 3.2}}}, "structure": {"cell": {"a": 5.353, "b": 8.155, "c": 7.693}, "sites": [["Cu", "4b", 0, 0.205, 0.25], ["Se", "4a", 0.3938, 0, 0], ["O", "8c", 0.0718, 0.3403, 0.0469], ["O", "8c", 0.2212, 0.032, 0.1734]], "relaxed_in": "r²SCAN+U (U = 3 eV on Cu)", "starting_structure": "a calculated one from the Alexandria database"}, "ground_state": {"method": "r²SCAN+U", "program": "dft", "energy_above_hull_meV_per_atom": 56, "magnetic_order": "ferromagnetic", "kind_of_order_is_decided_in_this_method": false}, "notes_on_the_results": {"notes": ["Among the atoms of Cu, Vzz lies along 2 different directions.", "By Löwdin's projections, Cu's d orbitals hold 9.21 electrons, and dxy + dx²−y² − (dxz + dyz)/2 − dz² is −0.71, with z along the axis of Vzz. These counts move charge from anions to cations, so they compare only between sites with like neighbours, and to about 0.03 electron. A positive imbalance makes Vzz more positive, but uneven p orbitals, which aren't counted, often outweigh it.", "The remaining notes are on the crystal's structure and ground state.", "The crystal lies 56 meV per atom above another structure of this formula, one from the Materials Project in space group Pnma.", "The magnetic order is undecided, since the lowest states are too close to rank with confidence.", "The gap depends on the order: in r²SCAN+U and on the same k-points, another state, with opposed spins and no net moment, has a gap that is 0.16 eV wider.", "The electrons with a U may settle in several states, and this is the lowest that a search found in this cell."]}, "run_times": {"this_property": ["r²SCAN+U single point with electric field gradients (12 atoms, 240 k-points, spin-polarised): 2.2 min on 4 vCPUs (Intel Xeon).", "r²SCAN+U single point (12 atoms, 240 k-points, spin-polarised): 2.8 min on 4 vCPUs (Intel Xeon).", "Together these used 20 vCPU-minutes."]}}